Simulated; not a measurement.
{"formula": "TlCdCl3", "space_group": "Pnma", "property": "relaxed structure and formation energy", "method": {"name": "r²SCAN+rVV10", "program": "our DFT code", "known_error": "On compounds with a large volume per atom in our tests, it missed measured formation enthalpies by 0.06 eV per atom and volumes by 1.7% on average. Its competing phases and elements may have used any of our builds. Put on one zero, their energies agreed within 0.13 meV per atom in nine of ten, but about one magnetic run in fifty ended in another state."}, "notes": ["A learned potential took the relaxation's first steps, and DFT finished it. No distortion of lower symmetry was looked for, except any that an order of spins or orbitals brings, so the crystal may be unstable against one.", "The values with spin–orbit coupling rest on a further run, with no atom moved. All the others leave it out. In our tests on six compounds, our DFT code and VASP differed by 0.01 eV per atom on average in the coupling's effect on the formation energy.", "The hull is built from a list of measured and predicted phases of these elements, in the same method. Most of those were relaxed by a learned potential and then loosely by DFT, which in a few left the potential's cell as it was.", "Without spin–orbit coupling, which lowers free atoms of Tl, Pb, Bi and Po, the cohesive energy is too high.", "A label such as Cl1 counts that element's sites, in the structure's order.", "The formation energy is relative to hcp Tl, hcp Cd and Cl₂ molecules.", "Our list of phases has no other structure of this formula, so none was compared.", "Without spin–orbit coupling, the gap in r²SCAN+rVV10 of a halide of Tl or Pb is typically about 10% too narrow.", "With spin–orbit coupling a gap in r²SCAN+rVV10 is usually too narrow, so it needn't be nearer the real one than the gap without."], "values": {"formation_energy_eV_per_atom": -1.38, "energy_above_hull_meV_per_atom": 0, "cohesive_energy_eV_per_atom": 2.9, "band_gap_eV": 3.49, "gap_is_direct": false, "least_direct_gap_eV": 3.71, "density_g_per_cm3": 5.46, "volume_Å3_per_atom": 25.73, "magnetic_order": "none", "formation_energy_with_spin_orbit_eV_per_atom": -1.342, "band_gap_with_spin_orbit_eV": 3.21, "least_direct_gap_with_spin_orbit_eV": 3.61, "dimensions_of_bonding": 3, "is_polar": false, "nearest_neighbours_Å": {"Cd–Cl": 2.54, "Tl–Cl": 3.21}, "neighbours": {"Tl": "9 Cl at 3.21 to 3.74 Å", "Cd": "6 Cl at 2.54 to 2.69 Å [CdCl₆ octahedron, angles 84 to 97°]", "Cl1": "1 Cd at 2.54 Å and 4 Tl (2 at 3.21 and 2 at 3.22 Å)", "Cl2": "2 Cd at 2.62 Å (97° apart) and 3 Tl (2 at 3.31 and 1 at 3.39 Å)", "Cl3": "3 Cd (1 at 2.67 and 2 at 2.69 Å) and 2 Tl at 3.36 and 3.74 Å"}, "shortest_distances_of_other_pairs_Å": {"Cd–Cd": 3.94, "Tl–Tl": 3.94}, "lowest_mixture_of_other_formulas": [{"formula": "Tl2CdCl4", "space_group": "Pbam", "share_of_atoms": 0.7, "formation_energy_eV_per_atom": -1.317, "structure_is_from": "Alexandria"}, {"formula": "CdCl2", "space_group": "R-3m", "share_of_atoms": 0.3, "formation_energy_eV_per_atom": -1.429, "structure_is_from": "the Materials Project"}], "energy_above_that_mixture_meV_per_atom": -30}, "measured": ["Measured at an unlisted temperature: a = 8.922 Å, b = 3.997 Å and c = 14.828 Å (Izvestiya Akademii Nauk SSSR, Neorganicheskie Materialy 29, 589, 1993; COD 1535382). The relaxed volume is 2.7% smaller. Only the cell is compared, since that entry's coordinates are uncertain.", "Measured on TlCdCl3 (phase not stated): density 5.31 g/cm³.", "Measured: volume 26.44 Å³/atom (diffraction)."], "structure": {"cell": {"a": 8.857, "b": 3.942, "c": 14.735}, "sites": [["Tl", "4c", 0.0702, 0.25, 0.176], ["Cd", "4c", 0.3323, 0.25, 0.9431], ["Cl", "4c", 0.2096, 0.25, 0.7876], ["Cl", "4c", 0.3341, 0.25, 0.5048], ["Cl", "4c", 0.4751, 0.25, 0.103]], "relaxed_in": "r²SCAN+rVV10", "before_relaxation": {"source": "a calculated one from the Materials Project", "space_group": "Pnma", "cell": {"a": 9.024, "b": 3.979, "c": 14.904}, "sites": [["Tl", "4c", 0.0665, 0.25, 0.1794], ["Cd", "4c", 0.3301, 0.25, 0.9465], ["Cl", "4c", 0.2114, 0.25, 0.7912], ["Cl", "4c", 0.3329, 0.25, 0.508], ["Cl", "4c", 0.4807, 0.25, 0.1013]]}}, "notes_on_the_results": {"notes": ["Through its 9 Cl, Tl shares faces with 4 Tl and 1 Cd, edges with 2 Tl and 4 Cd, and corners with 4 Tl and 5 Cd. Through its 6 Cl, Cd shares a face with 1 Tl, edges with 4 Tl and 4 Cd, and corners with 5 Tl.", "No moments survive from a start with parallel spins.", "The band gap is indirect, from a point near k = (0.08, 0, 0) to a point near k = (0.01, 0.48, 0.04). The least direct gap lies at the zone-boundary point k = (0, 0, 0.5). Here k is in the reciprocal axes of the conventional cell."]}, "run_times": {"relaxation_and_ground_state": ["The learned potential PET-MAD, first guess at the structure, which DFT may not use (20 atoms): 10 s on 4 vCPUs (AMD EPYC).", "Our DFT code, r²SCAN+rVV10 single point, 2 runs (20 atoms): 16 s (16 k-points) and 34 s (20 k-points, spin-polarised) on 4 vCPUs (AMD EPYC).", "Our DFT code, r²SCAN+rVV10 relaxation, 2 runs (20 atoms): 13 s (20 k-points, 7 steps) and 14 s (84 k-points, 2 steps) on 16 vCPUs (AMD EPYC).", "Our DFT code, r²SCAN+rVV10 single point with band energies, 6 runs (20 atoms, 20 k-points): from 8 s (bands at 18 k-points) to 12 s (bands at 45 k-points) on 16 vCPUs (AMD EPYC), summing to 62 s.", "Our DFT code, r²SCAN+rVV10+SOC single point with band energies, 2 runs (20 atoms, 16 k-points): 23 s (bands at 15 k-points) and 24 s (with a search for the band edges over many further k-points) on 16 vCPUs (AMD EPYC).", "Together these used 40 vCPU-minutes."]}}